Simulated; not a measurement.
{"formula": "RaCoOsO6", "space_group": "P312", "property": "magnetic ground state among collinear orders", "method": {"name": "r²SCAN+U (U = 2.3 eV on Co)", "program": "dft", "known_error": "On oxides and halides with a U in our tests, it told rightly whether a magnet has a net moment or is an antiferromagnet in 158 of 184, missed measured ordered moments by 0.3 μB on average, and gave an order to 10 of 11 that really have none."}, "notes": ["The moments are spins alone, and a site's is that within a sphere whose radius is about 0.4 of its atom's shortest bond. That holds only a third to three quarters of a 4d or 5d ion's spin.", "The values with spin–orbit coupling rest on a further run, with no atom moved and the spins started along c. All the others leave it out.", "Nearly all the compounds of Ra from which the hull is built are copies of like elements' compounds, so a missing competing phase is likelier than usual.", "With spin–orbit coupling a gap in r²SCAN+U is usually too narrow, so it needn't be nearer the real one than the gap without.", "The magnetic orders were compared without spin–orbit coupling, which is strong on Os, and can change which is lowest.", "The nearest spins form triangles, whose three spins can't all be opposed. So a non-collinear order, which this search leaves out, may be lower."], "caution": "Some of these results are doubtful; see the notes after them.", "structure": {"cell": {"a": 5.101, "c": 5.827}, "sites": [["Ra", "1a", 0, 0, 0], ["Co", "1d", "1/3", "2/3", 0.5], ["Os", "1f", "2/3", "1/3", 0.5], ["O", "6l", -0.0009, 0.397, 0.6818]], "relaxed_in": "r²SCAN+U (U = 2.3 eV on Co)", "starting_structure": "a guess, made by putting other elements into another crystal's structure, with its cell estimated from like compounds, by learned potentials and a fit to DFT's volumes"}, "values": {"magnetic_order": "antiferromagnetic", "kind_of_order_is_decided_in_this_method": true, "net_moment_μB_per_formula_unit": 0.0, "site_moments_μB": {"Os": [0.42, -0.42], "O": [0.04, -0.04]}, "with_spin_orbit": {"sizes_of_spin_moments_μB": {"Os": 0.4}}, "without_it_on_the_same_k_points": {"sizes_of_spin_moments_μB": {"Os": 0.42}}, "list_of_orders": [{"order": "the ground state's order (spins opposed in 2/3 of the Os–Os pairs at 5.10 Å and all at 5.83 Å)", "energy_meV_per_magnetic_atom": -5.9}, {"order": "spins opposed in 2/3 of the Os–Os pairs at 5.10 Å and none at 5.83 Å", "energy_meV_per_magnetic_atom": -4.4}, {"order": "spins opposed in none of the Os–Os pairs at 5.10 Å and all at 5.83 Å", "energy_meV_per_magnetic_atom": -1.8}, {"order": "parallel spins", "energy_meV_per_magnetic_atom": 0}]}, "ground_state": {"method": "r²SCAN+U", "program": "dft", "energy_above_hull_meV_per_atom": 12}, "notes_on_the_results": {"notes": ["By their coarse meshes of k-points, the list's energies can be several meV off.", "Spins are opposed in 2/3 of the Os–Os pairs at 5.10 Å and in all at 5.83 Å. The spins form alternating (101) layers, 3.5 Å apart.", "This is the lowest state found from ten collinear starts. The list's distances and energies, per Os, are from rougher runs with fewer k-points, on the structure relaxed from parallel spins. With the full k-points, and relaxed only where that promised a gain, this state lies 5.8 meV per Os below parallel spins. Relaxing this order promised next to no gain, so its structure is the one to which the parallel start relaxed. The list leaves out the state without moments, which lies at +234.", "A run that starts from free atoms' orbitals, with high parallel spins, ends instead in a metal with moments of 2.8 μB. Before DFT's relaxation, which may have begun from a structure that a learned potential had relaxed, that lies 113 meV per atom above the lowest state that a search of the orbitals finds.", "The crystal has moments on Os, which has no U, and in our tests on such compounds the gap in r²SCAN+U was typically a third of HSE06's."]}}